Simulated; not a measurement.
{"formula": "CaSc2Ag3", "space_group": "P4/mmm", "property": "electric field gradients and quadrupole couplings", "method": {"name": "r²SCAN", "program": "dft", "known_error": "In our tests on 74 crystals, 83 quadrupole couplings of various elements lay typically 10% from the measured ones, and within 25% four times in five, though small ones can be far off."}, "notes": ["The gradients are for atoms at rest. Vzz is the tensor's principal value of largest size. A coupling is the size of eQVzz/h, for the isotope's tabulated quadrupole moment Q (Stone, IAEA, INDC(NDS)-0833, 2021). A site's number counts its element's sites in the structure's order."], "caution": "Some of these results are doubtful; see the notes after them.", "values": {"sites": {"Ca": {"Vzz_1e21_V_per_m2": -1.86, "asymmetry": 0.0, "isotope": "43Ca", "quadrupole_coupling_size_MHz": 1.83, "highest_NQR_line_MHz": 0.393}, "Sc": {"Vzz_1e21_V_per_m2": 0.63, "asymmetry": 0.0, "Vzz_axis": "along c", "isotope": "45Sc", "quadrupole_coupling_size_MHz": 3.33, "highest_NQR_line_MHz": 0.713}, "Ag1": {"Vzz_1e21_V_per_m2": -2.83, "asymmetry": 0.0}, "Ag2": {"Vzz_1e21_V_per_m2": null}}}, "structure": {"cell": {"a": 3.492, "c": 10.552}, "sites": [["Ca", "1a", 0, 0, 0], ["Sc", "2g", 0, 0, 0.3409], ["Ag", "1d", 0.5, 0.5, 0.5], ["Ag", "2h", 0.5, 0.5, 0.1973]], "relaxed_in": "r²SCAN", "starting_structure": "a calculated one from the Alexandria database"}, "ground_state": {"method": "r²SCAN", "program": "dft", "energy_above_hull_meV_per_atom": 16, "magnetic_order": "none"}, "notes_on_the_results": {"notes": ["In 10²¹ V/m², Vzz comes out as −0.18 (asymmetry 0.00) at Ag2. That isn't given as a value, since it changes much with the k-points.", "At Sc, a coarser mesh of k-points changes the gradient by 7%.", "At Ca and Ag1, a coarser mesh of k-points may change the gradient by up to a quarter, or by 0.04 × 10²¹ V/m² where it is small."]}, "run_times": {"this_property": ["r²SCAN single point with electric field gradients (6 atoms, 3,240 k-points): 13 s on 16 vCPUs (AMD EPYC).", "r²SCAN single point with electric field gradients (6 atoms, 1,452 k-points): 23 s on 4 vCPUs (AMD EPYC).", "Together these used 5.0 vCPU-minutes."]}}